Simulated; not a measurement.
{"formula": "Nb2Co2GaBi", "space_group": "I-42d", "property": "band gap", "method": {"name": "HSE06, without phonons or spin–orbit coupling, but for the values that name the coupling", "program": "dft", "known_error": "In our tests on eight compounds of Cr, Fe, Co or Ni without moments, HSE06's gap was always wider than the measured one, by 0.5 to 2.3 eV, about as much as it lay above plain r²SCAN's."}, "notes": ["The change that spin–orbit coupling makes to the gap is from HSE06 made self-consistent with it.", "The remaining notes are on the crystal's structure and ground state.", "r²SCAN puts the magnetic metals Cr, Fe and Co too low in energy beside many of their compounds, so one that has been made can seem unstable, most of all where that element is among its competing phases."], "values": {"band_gap_eV": 1.31, "gap_type": "direct", "valence_top_at": "Γ", "conduction_bottom_at": "Γ", "least_direct_gap_eV": 1.31, "band_gap_with_spin_orbit_eV": 1.25, "least_direct_gap_with_spin_orbit_eV": 1.25}, "structure": {"cell": {"a": 5.888, "c": 11.726}, "sites": [["Nb", "8c", 0, 0, 0.2403], ["Co", "8d", 0.2376, 0.25, 0.125], ["Ga", "4a", 0, 0, 0], ["Bi", "4b", 0, 0, 0.5]], "relaxed_in": "r²SCAN", "starting_structure": "a calculated one from the Open Quantum Materials Database"}, "ground_state": {"method": "r²SCAN", "program": "dft", "energy_above_hull_meV_per_atom": 74, "band_gap_eV": 1.1, "band_gap_with_spin_orbit_eV": 1.05, "magnetic_order": "none"}, "run_times": {"this_property": ["HSE06 single point with band energies (12 atoms, 75 k-points, bands at 6 k-points): 50 s on 16 vCPUs (AMD EPYC).", "HSE06 single point (12 atoms, 16 k-points): 11 s on 16 vCPUs (AMD EPYC).", "HSE06+SOC single point (12 atoms, 16 k-points): 71 s on 16 vCPUs (AMD EPYC).", "Together these used 35 vCPU-minutes."]}}